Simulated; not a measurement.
{"formula": "ScSbSe3", "space_group": "R3m", "property": "point defect", "of": {"defect": "Sn on Sb's site"}, "method": {"name": "HSE06 supercell at one k-point, with the atoms held where r²SCAN+rVV10 left them after a search in PBEsol, and corrected for its size", "program": "VASP 6.6.1, with our DFT code for the band gap and the permittivities, our DFT code for the step to the valence-band top, and pydefect 0.10.1 for the correction", "known_error": "Twenty donors' levels were 0.13 eV from measured ones on average, but the eight deeper than 0.1 eV were 0.3 off and the worst 1.2. Any check of this hybrid's levels against measurement, here or in the notes, used r²SCAN's step from the supercell's highest filled level to the valence-band top. None was repeated with the hybrid's own step, which is used here. That step is calculated in our DFT code, and is taken to be the same in VASP."}, "notes": ["Charges from +1 to −1 were calculated, in a supercell of 50 atoms whose images lie 10.4 Å apart. There, at one mean-value k-point, away from Γ, VASP relaxed nine defect structures with PBEsol, and then, with r²SCAN+rVV10, the best at each charge that the defect held. A relaxation stops, often at its first step in the second functional, once it is predicted to gain under 4 meV more in the first or 8 meV in the second, and that gain is counted. One that runs out of steps may have up to 50 meV left. The size correction (after Kumagai and Oba) uses a static permittivity of 12 to 53 by axis.", "Only the nearest neighbours are listed, so longer bonds may be left out.", "A shallow level's depth isn't the hybrid's own, since the model takes its mass and permittivity from the study in r²SCAN.", "The remaining notes are on the crystal's structure and ground state.", "Without spin–orbit coupling, a narrow gap in r²SCAN+rVV10 of a compound of Sb, Te, Hg or Tl can be too wide as well as too narrow.", "With spin–orbit coupling a gap in r²SCAN+rVV10 is usually too narrow, so it needn't be nearer the real one than the gap without."], "structure": {"cell": {"a": 3.935, "c": 28.501}, "sites": [["Sc", "3a", 0, 0, 0], ["Sb", "3a", 0, 0, 0.2031], ["Se", "3a", 0, 0, 0.38], ["Se", "3a", 0, 0, 0.6077], ["Se", "3a", 0, 0, 0.8157]], "relaxed_in": "r²SCAN+rVV10", "starting_structure": "a calculated one, made by putting other elements into a structure from the Materials Project or the Crystallography Open Database and relaxing it with the learned potential PET-OMat"}, "values": {"host_band_gap_eV": 1.24, "stable_charges": [0, -1], "transition_levels": [{"charges": "0/-1", "above_valence_band_eV": 0.01, "below_conduction_band_eV": 1.23, "kind": "shallow acceptor"}]}, "ground_state": {"method": "r²SCAN+rVV10", "program": "our DFT code", "energy_above_hull_meV_per_atom": 41, "magnetic_order": "none"}, "notes_on_the_results": {"notes": ["VASP then ran HSE06 on three of the defect's structures and on the perfect cell, with the atoms held. Those are the states that were stable in r²SCAN or might become so, and the hybrid hasn't tested any other charge. The valence-band top is the perfect cell's highest level, moved by HSE06's own step from its k-point to the true top, and the gap of 1.2 eV is HSE06's by our DFT code. These values leave out spin–orbit coupling, which narrows the ground state's gap by 0.26 eV. The step from the perfect cell's highest filled level to the valence-band top is 0.33 eV, by two HSE06 runs in our DFT code on r²SCAN+rVV10's structures: the perfect supercell at its one k-point, and the crystal's own cell on a k-mesh. Having only one k-point shifts that level, usually downwards through the exact exchange, and counting the step from it cancels that error.", "As the Fermi level rises through the gap, the defect's charge goes from 0 to −1. (0/−1) is shallow: no deeper state of its hole was found, and a hydrogen-like model with a calculated band mass of 0.77 free-electron masses binds it by roughly 0.01 eV. No positive state was found to be stable in the gap (though the crossing (+1/−1) lies only 0.06 eV inside the valence band).", "Counting from the valence-band top, the study from r²SCAN+rVV10's energies, in the same gap, has (0/−1) shallow, about 0.01 eV from the valence-band top by a hydrogen-like model.", "At a charge of −1, it has 6 Se at 2.84 to 3.07 Å, where Sb had 6 Se at 2.75 to 3.05 Å.", "The remaining notes are on the crystal's structure and ground state.", "Another structure of this formula, one from Alexandria in space group P2_1/m, lies 14 meV per atom below the crystal."]}, "run_times": {"this_property": ["Our DFT code, r²SCAN single point, 2 runs (5 atoms): 6 s (100 k-points) and 7 s (392 k-points) on 4 vCPUs (AMD EPYC).", "Our DFT code, r²SCAN single point with band energies, 4 runs (5 atoms, 100 k-points): from 7 s (bands at 60 k-points) to 9 s (bands at 19 k-points) on 4 vCPUs (AMD EPYC), summing to 31 s.", "Our DFT code, HSE06 single point with band energies (5 atoms, 121 k-points, bands at 3 k-points): 56 s on 16 vCPUs (AMD EPYC).", "Our DFT code, r²SCAN single point with band energies (5 atoms, 169 k-points, bands at 4 k-points): 7 s on 4 vCPUs (AMD EPYC).", "Our DFT code, r²SCAN DFPT Γ-point phonons, permittivity and Born charges with their ground state (5 atoms, 242 k-points, further k-points of its own for the field's response): 38 s on 16 vCPUs (AMD EPYC).", "pydefect, finite-size charge corrections, 12 runs: 2 s each on 4 vCPUs, summing to 24 s.", "Our DFT code, HSE06 single point of the perfect supercell for the step to the valence-band top (50 atoms, 1 k-point): 15 s on 16 vCPUs (Intel Xeon).", "Our DFT code, HSE06 single point with band edges for the step to the valence-band top (5 atoms, 192 k-points): 10 s on 16 vCPUs (Intel Xeon).", "Its runs, timed or not, include those on the perfect crystal, and the semilocal search for the defect's structures."]}}